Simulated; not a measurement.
{"formula": "Hf2Co2PdAl5", "space_group": "P4/mbm", "property": "optical response and colour of a metal", "method": {"name": "r²SCAN", "program": "dft", "known_error": "In our tests on 21 metals, its reflectance near 633 nm missed the measured one by 4 percentage points in the median, but by 19 to 28 in copper, TiN and AuAl₂, and in an earlier test by 38 in VN."}, "notes": ["The spectrum is that of independent particles, without local fields or spin–orbit coupling. The free electrons' damping isn't calculated, but taken as 0.1 eV. The transitions between bands are smeared by 0.1 eV, and their lifetimes, which would smooth peaks and dips, are left out.", "A reflectance is a flat surface's at normal incidence, and the colour is that of its mirror reflection in daylight. They and ε are means over polarisations. The film is free-standing and has that mean ε, and the sunlight is AM1.5G. The sphere is far smaller than the wavelength, and a value for a range is a mean over photon energy.", "The lowest plasmon is taken as the first energy at which ε₁ rises through zero with an ε₂ under 2, or under 5 if that zero is sharp. The strongest peak of energy loss can lie far higher. Over 8 eV ε₁ often grazes zero, so the plasmon can be many eV wide, and another zero could have counted. Its energy hasn't been tested against measurement.", "The remaining notes are on the crystal's structure and ground state.", "r²SCAN puts the magnetic metals Cr, Fe and Co too low in energy beside many of their compounds, so one that has been made can seem unstable, most of all where that element is among its competing phases."], "structure": {"cell": {"a": 8.788, "c": 3.914}, "sites": [["Hf", "4g", 0.1765, 0.6765, 0], ["Co", "4g", 0.385, 0.885, 0], ["Pd", "2a", 0, 0, 0], ["Al", "2c", 0, 0.5, 0.5], ["Al", "8j", 0.0673, 0.2091, 0.5]], "relaxed_in": "r²SCAN", "starting_structure": "a calculated one from the Alexandria database"}, "values": {"unscreened_plasma_energy_of_free_electrons_eV": 3.16, "polarisation_of_plasmon_and_onset": "none, as they are those of the mean ε", "lowest_plasmon_eV": 17.09, "interband_onset_eV": null, "reflectance_percent": {"450 nm": 47, "550 nm": 56, "633 nm": 59, "650 nm": 60}, "permittivity_at_633_nm": {"ε1": -4.3, "ε2": 22}, "interband_ε2": {"0.5 eV": 60, "0.75 eV": 49, "1 eV": 45, "1.25 eV": 38, "1.5 eV": 32, "2 eV": 21, "3 eV": 13, "5 eV": 9.1}, "plasmonic_quality_−ε1/ε2_at_633_nm": 0.2, "colour_CIELAB": {"L*": 79, "a*": 1, "b*": 8, "C*": 8}, "sunlight_absorbed_by_an_opaque_piece_percent": 41, "daylight_through_a_10_nm_film_percent": 25, "width_of_hyperbolic_range_eV": 0.0, "absorption_of_a_small_sphere_in_water_um2_per_um3": {"400 to 700 nm": 16, "700 to 1350 nm": 4.2}, "mean_interband_ε2_from_800_to_2500_nm": 43}, "ground_state": {"method": "r²SCAN", "program": "dft", "energy_above_hull_meV_per_atom": 82, "magnetic_order": "none"}, "notes_on_the_results": {"notes": ["The free electrons' plasma energy is 3.16 eV (3.1 across c and 3.2 along c). The mean ε₁ first rises through zero at 0.63 eV, but with an ε₂ of 53 that is too damped to count as a plasmon. The lowest zero that is sharp, or has little loss, is the plasmon at 17.09 eV.", "The mean ε₂ of the transitions between bands is already over 1 at 0.3 eV, the lowest energy that is looked at, so no onset is given. A clear window, in which it stays under 1 just above the plasmon, is looked for only where the plasmon lies under 5 eV.", "The absorption of a small sphere of it in water has no strong, clear peak between 0.5 and 5 eV, but rises to 55 μm² per μm³ by 5 eV. The sphere's plasmon needs ε₁ near −3.5 and a small ε₂.", "From 3.42 eV to 4.14 eV, ε₁ is negative for one polarisation and positive for another, and that is the widest of several such stretches. But to count as hyperbolic it has to be larger in size than ε₂ in both, and no such range is 0.05 eV wide. Within that stretch it comes nearest at 4.06 eV, where ε is −1.3 + 11i across c and 1.6 + 13i along c."]}, "run_times": {"this_property": ["r²SCAN single point with independent-particle optics (20 atoms, 192 k-points, 96-point k-mesh for the optics, 263 bands, k·p interpolation between the k-points): 7.6 min on 4 vCPUs (Intel Xeon)."]}}